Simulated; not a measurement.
{"title": "Co-reactant's ligand exchange, on amorphous InGaZnO₄ with 6.9 OH per nm²: first AlMe₃ monomer binds at O–H and loses Me as CH₄; and in this step H₂O replaces the grafted group's Me with OH, releasing CH₄", "sort": "co-reactant's ligand exchange", "process": "Steps of this sort occur in a co-reactant's half-cycle of atomic layer deposition. These molecules and this surface are one of many combinations that were calculated for comparison, and need not be a working process.", "equation": "O–AlMe₂* + H₂O → O–AlMe(OH)* + CH₄", "notation": "A star marks what is bound to the surface. The atoms before a grafted atom count the surface's hydrogens that its ligands have taken, and it may be bonded to more. Me is methyl.", "surface": "amorphous InGaZnO₄ with 6.9 OH per nm², carrying the product of O–H* + AlMe₃ → O–AlMe₂* + CH₄. Its Al atom is bonded to one O and one OH of the face's own", "molecules": ["AlMe₃, trimethylaluminium (TMA)", "H₂O, water", "CH₄, methane"], "series": [{"series": "on several surfaces: first AlMe₃ monomer binds at X–H and loses Me as CH₄; and in this step H₂O replaces the grafted group's Me with OH, releasing CH₄", "what_changes": "the surface", "here": "amorphous InGaZnO₄ with 6.9 OH per nm²"}, {"series": "on amorphous InGaZnO₄ with 6.9 OH per nm²: first MMe₃ binds at O–H and loses Me as CH₄; and in this step H₂O replaces the grafted group's Me with OH, releasing CH₄", "what_changes": "the central atom M", "here": "Al"}, {"series": "on amorphous InGaZnO₄ with 6.9 OH per nm²: first AlL₃ binds at O–H and loses L as HL; and in this step H₂O replaces the grafted group's L with OH, releasing HL", "what_changes": "the ligand L", "here": "Me"}, {"series": "on amorphous InGaZnO₄ with 6.9 OH per nm²: first a precursor of Al binds at O–H and loses Me as CH₄; and in this step H₂O replaces the grafted group's Me with OH, releasing CH₄", "what_changes": "the rest of the precursor", "here": "AlMe₃ monomer"}], "method": {"slab": "The slab was cut from a glass that the learned potential PET-MAD-S 1.6 quenched from the melt, and that r²SCAN+rVV10 relaxed to zero stress. Its lower part is held, and carries three split water molecules. That potential placed the water, and annealed the slab, and r²SCAN+rVV10 then chose among several forms. This is one patch of 1.2 nm² of one glass, whose sites differ from each other and from other patches'. For this record DFT relaxed all but the 49 held atoms of the slab's 113 (AlGa₁₂In₁₂Zn₁₂C₂H₁₉O₅₅), in a periodic cell of 10.83 by 10.76 Å at 88° (1.16 nm²) that is 27.5 Å high.", "dft": "Plane-wave PAW DFT in our DFT code, with a cutoff of 540 eV (around which the plane waves fade out), the Γ point alone, Gaussian smearing of 0.01 eV and a dipole correction. Each gas is one molecule in a box, at the same cutoff. Structures were converged on r²SCAN+rVV10's own forces, to 0.03 eV/Å unless a doubt says otherwise, by our optimiser, in which a learned potential only chooses the next point. Each energy is then a single point with a search for lower electronic states, magnetic ones included. The values in HSE06-D3(BJ), rev-vdW-DF2, RPBE and ωB97M-V are such single points on r²SCAN+rVV10's structures, and not those methods' own minima or saddles. RPBE has no dispersion term, so can put a state that dispersion binds, as it does a large adsorbed molecule, far too high.", "search": "Paths were searched with the potential PET-MAD (PET-MAD-S 1.6, learned from r²SCAN without spin), with D3(BJ) added. From 8 choices of reacting atoms it relaxed 223 poses with the bonds half made, tried to climb from 32 of them to saddles, and drove the bonds from 20 other starts, and found 48 paths, repeats included. The choices were of these sorts: at the grafted Al, with the molecule's hydrogen going straight to the Me; at the grafted Al, with the molecule's proton passed on by an OH bonded to one Ga; at the grafted Al, with the molecule's proton passed on by an OH bonded to one Al and one In; at the grafted Al, with the molecule's proton passed on by an OH bonded to one Ga and one In. A second learned potential made 175 further searches for saddles and relaxed 200 poses of the adsorbed gas. 6 of the lowest paths were then tried in DFT. The record gives one that runs downhill from the gas if there is one, and otherwise the lowest, preferring those without side reactions. Each saddle has a negative curvature in DFT, and was followed down on both sides. A lower path, or another reaction altogether, may exist. Any barrier between the gas and the path's start wasn't searched for in DFT.", "zero_point_terms": "They are harmonic, from the vibrations of 16 atoms at and around the reacting bonds, with all the others held. Each is for r²SCAN+rVV10's own states, and needn't suit a method whose value is between others.", "warnings": "The optimiser's points go through the program's interface for dynamics, which can warn of a trajectory's energy whenever the search jumps to an unrelated structure. A real change of electronic state at a given structure shows against its single point, and is then listed as a doubt."}, "known_errors": ["This sort of step missed our check against measurements. Against 4 measured apparent activation energies, of silanes with silica's OH and of water with Al–CH₃, with zero-point terms added, r²SCAN+rVV10 was off by 0.27 eV on average (31% of their mean size), and too low in 2. On the same structures the error was 0.26 eV (30%) in HSE06-D3(BJ), 0.28 eV (33%) in rev-vdW-DF2, 0.48 eV (56%) in RPBE. Of 5 differences over 0.3 eV between those cases, r²SCAN+rVV10 had the right sign in 3, and was off by 0.45 eV (55%) on average. One reference was measured in supercritical CO₂, and one is our slope through two measured rates. No barrier of a metal precursor, or on a nitride, was checked. As a rough test of energies, one molecule's ligand exchanges in r²SCAN+rVV10 released this share of a whole cycle's measured heat, which includes the film's condensation: 72% for Al₂O₃.", "In 97 random steps of this kind, searched with one potential, a second search with twice the tries found a path more than 0.1 eV lower, or one with no barrier, in 16, where barriers averaged 0.9 eV. Three slower ones hadn't ended, and neither search can find a mechanism that wasn't among its routes.", "On our structures, mostly of non-metals, VASP's single points repeated 133 of r²SCAN+rVV10's barriers to 0.008 eV on average (1% of their mean size), and 159 reaction energies to 0.012 eV (1%). A finer k-mesh moved such values by under 0.01 eV on average (under 1%), and by 0.17 eV at most.", "Energies are electronic ones, extrapolated to no smearing, with no zero-point, thermal or entropy terms and no spin–orbit coupling. They hold for this slab and coverage, and the slab's size wasn't varied for this case."], "doubts": ["Some of these results are doubtful; see the notes after them."], "reacting_bonds": {"site_and_mechanism": "at the grafted Al, with the molecule's proton passed on by an OH bonded to one Al and one In", "bonds_to_form": ["Al105–O114", "H115–O100", "H101–C110"], "bonds_to_break": ["O114–H115", "O100–H101", "Al105–C110"]}, "outcome": "One saddle was found on the path.", "values": [{"quantity": "barrier", "definition": "The energy of the saddle less that of the adsorbed complex. The path itself starts 0.19 eV above the latter, and no barrier between those two was calculated.", "eV": {"r²SCAN+rVV10": 0.81, "HSE06-D3(BJ)": 0.91, "rev-vdW-DF2": 0.84, "RPBE": 1.12, "ωB97M-V": 0.97}, "agreement": "The slab's 4 methods with dispersion span 0.16 eV, or 20% of r²SCAN+rVV10's value.", "zero_point_term_to_add_eV": {"r²SCAN+rVV10": -0.09}}, {"quantity": "saddle's energy from the gas", "definition": "The energy of the saddle less that of the reactants apart. It's negative where the saddle lies below the gas's level.", "eV": {"r²SCAN+rVV10": -0.12, "HSE06-D3(BJ)": 0.14, "rev-vdW-DF2": 0.06, "RPBE": 0.85, "ωB97M-V": 0.17}, "agreement": "The slab's 4 methods with dispersion disagree on the sign, and span 0.29 eV, or 242% of r²SCAN+rVV10's value. RPBE, without dispersion, has the opposite sign to r²SCAN+rVV10.", "zero_point_term_to_add_eV": {"r²SCAN+rVV10": 0.03}}, {"quantity": "reverse barrier", "definition": "The energy of the saddle less that of the path's end.", "eV": {"r²SCAN+rVV10": 0.96, "HSE06-D3(BJ)": 0.93, "rev-vdW-DF2": 1.01, "RPBE": 1.05, "ωB97M-V": 1.07}, "agreement": "The slab's 4 methods with dispersion span 0.14 eV, or 15% of r²SCAN+rVV10's value.", "zero_point_term_to_add_eV": {"r²SCAN+rVV10": -0.08}}, {"quantity": "adsorption energy", "definition": "The energy of the adsorbed complex less that of the reactants apart. It's negative where the gas binds, before it reacts. Only places near the reacting sites were searched.", "eV": {"r²SCAN+rVV10": -0.93, "HSE06-D3(BJ)": -0.77, "rev-vdW-DF2": -0.77, "RPBE": -0.27, "ωB97M-V": -0.8}, "agreement": "The slab's 4 methods with dispersion agree on the sign, and span 0.16 eV, or 17% of r²SCAN+rVV10's value. RPBE, without dispersion, has the same sign as r²SCAN+rVV10.", "zero_point_term_to_add_eV": {"r²SCAN+rVV10": 0.13}}, {"quantity": "reaction energy", "definition": "The energy of the products apart less that of the reactants apart. It's negative where the step releases energy. The surface after was relaxed from this path's end, and may not be in its lowest form.", "eV": {"r²SCAN+rVV10": -0.91, "HSE06-D3(BJ)": -0.61, "rev-vdW-DF2": -0.82, "RPBE": -0.28, "ωB97M-V": -0.73}, "agreement": "The slab's 4 methods with dispersion agree on the sign, and span 0.30 eV, or 33% of r²SCAN+rVV10's value. RPBE, without dispersion, has the same sign as r²SCAN+rVV10.", "zero_point_term_to_add_eV": {"r²SCAN+rVV10": 0.08}}, {"quantity": "reaction energy to the lowest product found", "definition": "The same equation's energy, to the lowest product of a separate search over sites and conformers, which a learned potential proposed and DFT relaxed. No path to that product was calculated. This case's series take this value. Its route or site, before it relaxed: at the grafted Al, with the molecule's proton passed on by an OH bonded to one Ga. In it O97 is bonded to H115 and Ga83; Al105 is bonded to O114, O76, O100 and C110; O114 is bonded to H116 and Al105; H115 is bonded to O97.", "eV": {"r²SCAN+rVV10": -1.79, "HSE06-D3(BJ)": -1.64, "rev-vdW-DF2": -1.72, "RPBE": -1.62, "ωB97M-V": -1.69}, "agreement": "The slab's 4 methods with dispersion agree on the sign, and span 0.15 eV, or 8% of r²SCAN+rVV10's value. RPBE, without dispersion, has the same sign as r²SCAN+rVV10."}, {"quantity": "reaction energy before anything leaves", "definition": "The energy of the path's end less that of the reactants apart.", "eV": {"r²SCAN+rVV10": -1.08, "HSE06-D3(BJ)": -0.79, "rev-vdW-DF2": -0.95, "RPBE": -0.19, "ωB97M-V": -0.9}, "agreement": "The slab's 4 methods with dispersion agree on the sign, and span 0.29 eV, or 27% of r²SCAN+rVV10's value. RPBE, without dispersion, has the same sign as r²SCAN+rVV10.", "zero_point_term_to_add_eV": {"r²SCAN+rVV10": 0.12}}, {"quantity": "desorption energy of what leaves", "definition": "The energy of the products apart less that of the path's end. It includes the surface's relaxation afterwards, and no barrier to it was searched for.", "eV": {"r²SCAN+rVV10": 0.17, "HSE06-D3(BJ)": 0.17, "rev-vdW-DF2": 0.13, "RPBE": -0.09, "ωB97M-V": 0.17}, "agreement": "The slab's 4 methods with dispersion agree on the sign, and span 0.04 eV, or 24% of r²SCAN+rVV10's value. RPBE, without dispersion, has the opposite sign to r²SCAN+rVV10.", "zero_point_term_to_add_eV": {"r²SCAN+rVV10": -0.04}}], "rate_constants": {"about": "log₁₀ of rates in s⁻¹ over one saddle at one site, by harmonic transition-state theory. Each takes its method's energies, and r²SCAN+rVV10's quantum vibrations of the atoms that the zero-point terms cover, with those under 50 cm⁻¹ raised to that. The spread is that of the methods with dispersion. It isn't the whole error, since tunnelling, other paths, anharmonic motion and the other atoms' entropy are left out. None is given where a barrier is too low for the theory, or from a molecule that the method binds by under 3kT. They haven't been checked against measurements, and aren't rates of growth or etching.", "tables": [{"of": "From the gas over the saddle. It's for a free site and an ideal gas at 1 Torr, and holds while adsorbed molecules mostly desorb again. None is given where they would mostly fill the site.", "rates": [{"celsius": 100, "log10_per_second": {"r²SCAN+rVV10": null, "HSE06-D3(BJ)": -0.6, "rev-vdW-DF2": 0.5, "RPBE": -10.2, "ωB97M-V": -0.9}}, {"celsius": 200, "log10_per_second": {"r²SCAN+rVV10": 2.5, "HSE06-D3(BJ)": -0.2, "rev-vdW-DF2": 0.6, "RPBE": -7.8, "ωB97M-V": -0.5}, "spread_in_decades": 3.0}, {"celsius": 300, "log10_per_second": {"r²SCAN+rVV10": 2.3, "HSE06-D3(BJ)": 0.0, "rev-vdW-DF2": 0.7, "RPBE": -6.3, "ωB97M-V": -0.2}, "spread_in_decades": 2.5}, {"celsius": 400, "log10_per_second": {"r²SCAN+rVV10": 2.1, "HSE06-D3(BJ)": 0.2, "rev-vdW-DF2": 0.8, "RPBE": -5.1, "ωB97M-V": 0.0}, "spread_in_decades": 2.1}]}, {"of": "From the adsorbed complex over the saddle. The molecule can desorb instead, so this doesn't rank gases by how readily they react.", "rates": [{"celsius": 100, "log10_per_second": {"r²SCAN+rVV10": 2.7, "HSE06-D3(BJ)": 1.4, "rev-vdW-DF2": 2.3, "RPBE": -1.5, "ωB97M-V": 0.5}, "spread_in_decades": 2.2}, {"celsius": 200, "log10_per_second": {"r²SCAN+rVV10": 4.8, "HSE06-D3(BJ)": 3.7, "rev-vdW-DF2": 4.4, "RPBE": 1.4, "ωB97M-V": 3.0}, "spread_in_decades": 1.8}, {"celsius": 300, "log10_per_second": {"r²SCAN+rVV10": 6.1, "HSE06-D3(BJ)": 5.2, "rev-vdW-DF2": 5.8, "RPBE": null, "ωB97M-V": 4.6}, "spread_in_decades": 1.5}, {"celsius": 400, "log10_per_second": {"r²SCAN+rVV10": 7.0, "HSE06-D3(BJ)": 6.3, "rev-vdW-DF2": 6.8, "RPBE": null, "ωB97M-V": 5.8}, "spread_in_decades": 1.2}]}, {"of": "Backwards from the path's end over the saddle. The molecule can desorb instead, so this doesn't rank gases by how readily they react.", "rates": [{"celsius": 100, "log10_per_second": {"r²SCAN+rVV10": -0.8, "HSE06-D3(BJ)": -0.4, "rev-vdW-DF2": null, "RPBE": null, "ωB97M-V": -2.3}}, {"celsius": 200, "log10_per_second": {"r²SCAN+rVV10": 1.6, "HSE06-D3(BJ)": 2.0, "rev-vdW-DF2": null, "RPBE": null, "ωB97M-V": 0.4}}]}]}, "states": {"about": "All of these are r²SCAN+rVV10's, unless a key names another method. An atom's number is its place in the cell, and a bonded neighbour is any atom within about 1.3 times the sum of the covalent radii, which at a saddle can be a mere contact. Energies count from the surface before the step, with any arriving gas far away. An imaginary wavenumber is from DFT's curvature along a direction that the optimiser's model gave, so its size is a lower limit. Stiff vibrations are the harmonic ones above 1300 cm⁻¹, of the atoms around the reacting bonds alone. A slab's gap and edges are those of the whole thin slab at its k-points, surface states and underside included, so they aren't the material's own. Where a molecule has no bound empty level, its LUMO is a state of its box. The dipole is the whole cell's, and is positive where its positive end is on top.", "in_order": [{"state": "the surface before the step", "is": "a minimum", "lengths_Å": {"H101–C110": 3.3, "O100–H101": 0.96, "Al105–C110": 1.97}, "bonded_neighbours_Å": {"O100": "H101 0.96, Al105 1.86, In63 2.18", "H101": "O100 0.96", "Al105": "O76 1.82, O100 1.86, C110 1.97, C106 1.97", "C110": "H113 1.09, H112 1.10, H111 1.10, Al105 1.97"}, "bader_charges_e": {"O100": -1.38, "H101": 0.59, "Al105": 2.47, "C110": -0.7}, "gap_eV": {"r²SCAN+rVV10": 1.65, "HSE06-D3(BJ)": 2.55}, "band_edges_from_the_vacuum_eV": {"r²SCAN+rVV10": {"highest_filled": -6.0, "lowest_empty": -4.35}, "HSE06-D3(BJ)": {"highest_filled": -6.6, "lowest_empty": -4.05}}, "dipole_e_Å": -0.62}, {"state": "the arriving gas", "is": "a molecule of H₂O", "lengths_Å": {"O114–H115": 0.96}, "stiff_vibrations_per_cm": [1642, 3811, 3913], "bonded_neighbours_Å": {"O114": "H115 0.96, H116 0.96", "H115": "O114 0.96"}, "bader_charges_e": {"O114": -1.13, "H115": 0.57}, "homo_lumo_gap_eV": {"r²SCAN+rVV10": 7.22, "HSE06-D3(BJ)": 7.97}}, {"state": "the adsorbed complex", "is": "a minimum off the path, the lowest that was found with the gas whole, which may lie at another site", "energy_eV": -0.93, "lengths_Å": {"O114–H115": 0.98, "O114–In63": 2.3, "H116–O74": 1.61}, "bonded_neighbours_Å": {"In63": "O68 2.05, O82 2.12, O76 2.14, O100 2.20, O114 2.30, O72 2.35", "O74": "Ga70 1.85, Zn62 1.90, In64 2.23", "O114": "H115 0.98, H116 1.01, In63 2.30", "H115": "O114 0.98", "H116": "O114 1.01"}, "bader_charges_e": {"In63": 2.0, "O74": -1.31, "O114": -1.25, "H115": 0.61, "H116": 0.63, "sum over the atoms from the gas": 0.0}, "gap_eV": {"r²SCAN+rVV10": 1.42, "HSE06-D3(BJ)": 2.3}, "dipole_e_Å": -0.69, "other_bonds_since_the_reactants": "In63–O114 formed"}, {"state": "the path's start", "is": "a minimum", "energy_eV": -0.74, "lengths_Å": {"Al105–O114": 1.87, "H115–O100": 1.56, "H101–C110": 3.53, "O114–H115": 1.02, "O100–H101": 0.96, "Al105–C110": 1.97}, "other_bonds_since_the_reactants": "Ga51–O68 formed, and O100–Al105 parted"}, {"state": "the saddle", "is": "a saddle", "energy_eV": -0.12, "lengths_Å": {"Al105–O114": 1.76, "H115–O100": 0.98, "H101–C110": 1.41, "O114–H115": 1.93, "O100–H101": 1.25, "Al105–C110": 2.12}, "angles_deg": {"H115–O114–Al105": 93, "C110–Al105–O114": 110, "O114–H115–O100": 131, "H101–O100–H115": 97, "O100–H101–C110": 174, "Al105–C110–H101": 70}, "imaginary_wavenumber_per_cm": 989, "bonded_neighbours_Å": {"O100": "H115 0.98, H101 1.25, In63 2.14", "H101": "O100 1.25", "Al105": "O114 1.76, O76 1.81, C106 1.96, C110 2.12", "C110": "H112 1.09, H111 1.09, H113 1.10, Al105 2.12", "O114": "H116 0.97, Al105 1.76", "H115": "O100 0.98"}, "bader_charges_e": {"O100": -1.22, "H101": 0.45, "Al105": 2.49, "C110": -0.64, "O114": -1.48, "H115": 0.6}, "gap_eV": {"r²SCAN+rVV10": 2.21, "HSE06-D3(BJ)": 3.23}, "dipole_e_Å": -0.45, "other_bonds_since_the_reactants": "Ga58–O67 formed, and O100–Al105 parted"}, {"state": "the path's end", "is": "a minimum", "energy_eV": -1.08, "lengths_Å": {"Al105–O114": 1.74, "H115–O100": 0.98, "H101–C110": 1.09, "O114–H115": 2.05, "O100–H101": 2.7, "Al105–C110": 3.89}, "bonded_neighbours_Å": {"O100": "H115 0.98, In63 2.12, Zn75 2.17", "H101": "C110 1.09", "Al105": "O114 1.74, O76 1.83, O77 1.97, C106 1.94", "C110": "H112 1.09, H113 1.09, H111 1.09, H101 1.09", "O114": "H116 0.97, Al105 1.74", "H115": "O100 0.98"}, "bader_charges_e": {"O100": -1.25, "H101": 0.0, "Al105": 2.5, "C110": -0.01, "O114": -1.49, "H115": 0.59}, "gap_eV": {"r²SCAN+rVV10": 1.85, "HSE06-D3(BJ)": 3.0}, "dipole_e_Å": -0.49, "other_bonds_since_the_reactants": "Ga51–O68, Zn75–O100 and O77–Al105 formed, and O100–Al105 parted"}, {"state": "the surface after the step", "is": "a minimum", "lengths_Å": {"Al105–O114": 1.74, "H115–O100": 0.97, "O114–H115": 2.08}, "stiff_vibrations_per_cm": [1443, 1462, 2994, 3068, 3100, 3534, 3592], "bonded_neighbours_Å": {"O100": "H115 0.97, In63 2.12, Zn75 2.17", "Al105": "O114 1.74, O76 1.83, O77 1.98, C106 1.94", "O114": "H116 0.97, Al105 1.74", "H115": "O100 0.97"}, "bader_charges_e": {"O100": -1.25, "Al105": 2.5, "O114": -1.49, "H115": 0.59}, "gap_eV": {"r²SCAN+rVV10": 1.86, "HSE06-D3(BJ)": 3.01}, "band_edges_from_the_vacuum_eV": {"r²SCAN+rVV10": {"highest_filled": -6.13, "lowest_empty": -4.27}, "HSE06-D3(BJ)": {"highest_filled": -6.96, "lowest_empty": -3.96}}, "dipole_e_Å": -0.52, "other_bonds_since_the_reactants": "Ga51–O68, Zn75–O100 and O77–Al105 formed, and O100–Al105 parted"}, {"state": "the leaving gas", "is": "a molecule of CH₄", "lengths_Å": {"H101–C110": 1.09}, "bonded_neighbours_Å": {"H101": "C110 1.09", "C110": "H112 1.09, H111 1.09, H113 1.09, H101 1.09"}, "bader_charges_e": {"H101": -0.01, "C110": 0.02}, "homo_lumo_gap_eV": {"r²SCAN+rVV10": 9.74, "HSE06-D3(BJ)": 10.18}}]}, "structures": {"about": "Positions in Å of the reacting groups and the atoms that hold them, with the vacuum along +z. The slab is periodic in its plane, so two bonded atoms may be printed a cell apart. The minima and saddles are r²SCAN+rVV10's.", "the path's start": "In63 1.79 2.68 16.08; Zn75 1.55 -0.49 15.06; O76 3.85 3.11 16.38; O77 6.62 2.95 14.95; O100 1.63 0.82 17.16; H101 1.12 0.82 17.97; Al105 4.57 2.43 17.90; C106 6.52 2.42 18.03; C110 3.42 3.12 19.35; H111 2.36 2.84 19.25; H112 3.74 2.75 20.33; H113 3.46 4.21 19.40; O114 4.10 0.62 17.74; H115 3.12 0.51 17.52; H116 4.68 -0.11 17.40", "the saddle": "In63 1.73 2.79 16.15; Zn75 1.50 -0.56 14.94; O76 3.83 3.07 16.39; O77 6.57 2.97 14.94; O100 1.65 1.63 17.94; H101 2.60 2.12 18.59; Al105 4.48 1.96 17.65; C106 6.40 2.10 18.00; C110 3.57 2.71 19.42; H111 2.67 3.06 19.92; H112 4.09 2.07 20.14; H113 4.16 3.62 19.26; O114 3.90 0.34 17.31; H115 2.07 0.78 17.73; H116 4.58 -0.35 17.30", "the path's end": "In63 2.00 2.60 16.11; Zn75 1.67 -0.43 15.22; O76 4.06 3.19 16.27; O77 6.52 2.81 15.21; O100 1.97 0.70 17.04; H101 2.54 2.24 19.19; Al105 5.53 2.26 16.83; C106 6.66 2.82 18.32; C110 2.99 3.11 19.65; H111 2.23 3.67 20.19; H112 3.76 2.79 20.35; H113 3.44 3.75 18.89; O114 4.90 0.65 16.74; H115 2.92 0.53 17.22; H116 5.36 -0.12 17.12"}, "notes_on_the_results": {"doubts": ["By the saddle, Ga58–O67 formed too. The equation doesn't show that, and the energies include it.", "In the adsorbed complex, from which the barrier counts, the gas is bonded to In63 and not to the reacting site. It binds there by 0.93 eV in r²SCAN+rVV10, so much of that value may be its release, and not the reaction's own barrier."]}, "run_times": ["search for the lowest product with the learned potential PET-MAD and D3(BJ), 2 runs (116 to 118 atoms): 458 to 569 s each on 16 vCPUs (AMD EPYC, Intel Xeon).", "first guesses at the step's saddles with the learned potential PET-MAD and D3(BJ), 2 runs (116 to 118 atoms): 409 to 683 s each on 16 vCPUs (AMD EPYC).", "relaxations with a learned potential, and not DFT, 3 runs (111 to 116 atoms): 46 to 58 s each on one shared H100.", "checks of the proposed structures with the learned potential PET-MAD and D3(BJ), 3 runs (116 to 118 atoms): 55 to 353 s each on 8 vCPUs (AMD EPYC, Intel Xeon).", "r²SCAN+rVV10 relaxation in our DFT code, with the learned potential PET-MAD choosing the steps, 15 runs (105 to 116 atoms): 44 to 110 s each on 16 vCPUs (AMD EPYC, Intel Xeon, Intel Xeon 6975P-C).", "r²SCAN+rVV10 single point in our DFT code, with a search for lower electronic states, 18 runs (105 to 116 atoms): 49 to 165 s each on 16 vCPUs (AMD EPYC, Intel Xeon).", "r²SCAN+rVV10 relaxation of a molecule in our DFT code, with the learned potential PET-MAD choosing the steps, 4 runs (3 to 13 atoms): 12 to 27 s each on 8 vCPUs (AMD EPYC, Intel Xeon).", "r²SCAN+rVV10 single point of a molecule in our DFT code, with a search for lower electronic states, 4 runs (3 to 13 atoms): 15 to 46 s each on 8 vCPUs (AMD EPYC, Intel Xeon).", "search for the step's paths with the learned potential PET-MAD and D3(BJ) (116 atoms): 5,327 s on 16 vCPUs (AMD EPYC).", "searches for saddles and their ends with a learned potential, and not DFT, 3 runs (116 atoms): 48 to 573 s each on one shared H100.", "turning groups about their bonds, with no energies: 2 s on 4 vCPUs (Intel Xeon).", "r²SCAN+rVV10 search for saddles and their ends in our DFT code, with the learned potential PET-MAD choosing the steps (116 atoms): 1,975 s on 16 vCPUs (Intel Xeon).", "rev-vdW-DF2 single point in our DFT code, with a search for lower electronic states, 2 runs (111 to 113 atoms): 67 to 68 s each on 16 vCPUs (Intel Xeon).", "RPBE single point in our DFT code, with a search for lower electronic states, 2 runs (111 to 113 atoms): 34 to 45 s each on 16 vCPUs (AMD EPYC, Intel Xeon).", "HSE06-D3(BJ) single point in our DFT code, with a search for lower electronic states, 2 runs (111 to 113 atoms): 199 to 222 s each on 16 vCPUs (AMD EPYC).", "ωB97M-V single point in our DFT code, with a search for lower electronic states, 2 runs (111 to 113 atoms): 489 to 1,292 s each on 16 vCPUs (AMD EPYC, Intel Xeon Platinum 8488C).", "rev-vdW-DF2 single point of a molecule in our DFT code, with a search for lower electronic states, 2 runs (3 to 5 atoms): 11 to 17 s each on 8 vCPUs (AMD EPYC).", "RPBE single point of a molecule in our DFT code, with a search for lower electronic states, 2 runs (3 to 5 atoms): 6 to 7 s each on 8 vCPUs (AMD EPYC).", "HSE06-D3(BJ) single point of a molecule in our DFT code, with a search for lower electronic states, 2 runs (3 to 5 atoms): 12 to 14 s each on 8 vCPUs (AMD EPYC).", "ωB97M-V single point of a molecule in our DFT code, with a search for lower electronic states, 2 runs (3 to 5 atoms): 34 to 47 s each on 8 vCPUs (AMD EPYC).", "rev-vdW-DF2 single points on 4 structures in our DFT code, with a search for lower electronic states (116 atoms): 410 s on 16 vCPUs (Intel Xeon).", "RPBE single points on 4 structures in our DFT code, with a search for lower electronic states (116 atoms): 108 s on 16 vCPUs (AMD EPYC).", "HSE06-D3(BJ) single points on 4 structures in our DFT code, with a search for lower electronic states (116 atoms): 2,671 s on 16 vCPUs (Intel Xeon 6975P-C).", "ωB97M-V single points on 4 structures in our DFT code, with a search for lower electronic states (116 atoms): 6,666 s on 16 vCPUs (Intel Xeon).", "r²SCAN+rVV10 force constants by finite differences in our DFT code, 5 runs (111 to 116 atoms): 515 to 2,255 s each on 16 vCPUs (AMD EPYC, Intel Xeon).", "r²SCAN+rVV10 force constants by finite differences in our DFT code, 2 runs (3 to 5 atoms): 35 to 91 s each on 8 vCPUs (AMD EPYC)."]}